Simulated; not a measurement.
{"formula": "HgZrF6", "space_group": "Fm-3m", "property": "band gap", "method": {"name": "HSE06, without phonons or spin–orbit coupling, but for the values that name the coupling", "program": "dft"}, "notes": ["HSE06's band edges were sought on its k-mesh, at points where the ground state's bands lie at or near their edges, and where its own levels pointed to a narrower gap. So a place that symmetry doesn't fix is usually taken from those bands, and is only rough.", "The change that spin–orbit coupling makes to the gap is from HSE06 made self-consistent with it.", "Coordinates of k are in the reciprocal axes of the conventional cell."], "values": {"band_gap_eV": 6.01, "gap_type": "indirect", "valence_top_at": "L", "conduction_bottom_at": "Γ", "least_direct_gap_eV": 6.57, "least_direct_gap_at": "near k = (0.67, 0, 0)", "band_gap_with_spin_orbit_eV": 5.85, "least_direct_gap_with_spin_orbit_eV": 6.39}, "structure": {"cell": {"a": 8.607}, "sites": [["Hg", "4a", 0, 0, 0], ["Zr", "4b", 0.5, 0.5, 0.5], ["F", "24e", 0.2662, 0, 0]], "relaxed_in": "r²SCAN", "starting_structure": "a calculated one from the Open Quantum Materials Database"}, "ground_state": {"method": "r²SCAN", "program": "dft", "energy_above_hull_meV_per_atom": 68, "band_gap_eV": 4.54, "band_gap_with_spin_orbit_eV": 4.39, "magnetic_order": "none"}, "notes_on_the_results": {"on_the_method": {"known_error": "In our tests on 19 halides to which it gave over 6 eV, HSE06 was 2 eV narrower than the measured gap on average."}}, "run_times": {"this_property": ["HSE06 single point with band energies, 2 runs (8 atoms, 3×3×3 k-mesh): 4 s (bands at 2 k-points) and 9 s (bands at 4 k-points) on 16 vCPUs.", "HSE06+SOC single point with band energies (8 atoms, 3×3×3 k-mesh, bands at 2 k-points): 31 s on 16 vCPUs (Intel Xeon).", "Together these used 12 vCPU-minutes."]}}